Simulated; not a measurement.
{"formula": "FeSbS", "space_group": "P2_1/c", "property": "point defect", "of": {"defect": "Cl on S's site"}, "method": {"name": "DD-RSH-CAM supercell at one k-point, with the atoms held where r²SCAN left them after a search in PBEsol, and corrected for its size", "program": "VASP 6.6.1, with our DFT code for the band gap and the permittivities, and pydefect 0.10.1 for the correction", "known_error": "Seventeen donors' levels were 0.19 eV from measured ones on average, but the six deeper than 0.1 eV were 0.4 off and the worst 1.7."}, "notes": ["Charges from +1 to −1 were calculated, in a supercell of 72 atoms whose images lie 11.2 Å apart. There, at one mean-value k-point, away from Γ, VASP relaxed eleven defect structures with PBEsol, and then, with r²SCAN, the best at each charge that the defect held. A relaxation stops, often at its first step in the second functional, once it is predicted to gain under 4 meV more in the first or 8 meV in the second, and that gain is counted. One that runs out of steps may have up to 50 meV left. The size correction (after Kumagai and Oba) uses a static permittivity of 33 to 35 by axis.", "VASP then ran DD-RSH-CAM on three of the defect's structures and on the perfect cell, with the atoms held. Those are the states that were stable in r²SCAN or might become so, and the hybrid hasn't tested any other charge. The valence-band top is the perfect cell's highest level, moved by r²SCAN's step from its k-point to the true top, and the gap of 0.6 eV is DD-RSH-CAM's by our DFT code. These values leave out spin–orbit coupling, which hardly changes the ground state's gap. DD-RSH-CAM's share of exact exchange falls from 100% at short range to 4% at long range, which is the inverse of the crystal's electronic permittivity, and is half way between at 0.3 Å. Where a band edge is made of d levels whose shell isn't full, DD-RSH-CAM's gap can be far too wide: by 1 to 3 eV in the monoxides from MnO to NiO (Liu et al., 2020, J. Phys.: Condens. Matter 32, 015502). In our tests it is 0.7 eV too wide in TiO₂, whose shell is empty, and in LiCoO₂, whose cobalt has no moment, it is 6.5 eV where HSE06 gives 4.2."], "caution": "Some of these results are doubtful; see the notes after them.", "structure": {"cell": {"a": 6.018, "b": 5.908, "c": 5.996, "beta": 112.19}, "sites": [["Fe", "4e", 0.1986, 0.0169, 0.1972], ["Sb", "4e", 0.3527, 0.6319, 0.1305], ["S", "4e", 0.1415, 0.137, 0.8288]], "relaxed_in": "r²SCAN", "starting_structure": "a measured one from the Crystallography Open Database"}, "values": {"stable_charges": null, "transition_levels": null}, "ground_state": {"method": "r²SCAN", "program": "our DFT code", "energy_above_hull_meV_per_atom": 114, "magnetic_order": "none"}, "notes_on_the_results": {"notes": ["Its levels in DD-RSH-CAM aren't settled, since not every run finished soundly.", "Counting from the valence-band top, the study from r²SCAN's energies, in HSE06's gap of 1.3 eV, has (+1/0) at 0.64 eV; (0/−1) at 1.29 eV. That puts (+1/0) 0.67 eV and (0/−1) 0.02 eV below HSE06's conduction-band bottom.", "These further numbers aren't settled. By DD-RSH-CAM's own states, at +1 and −1, (+1/−1) lies 0.03 eV above the valence-band top.", "The remaining notes are on the crystal's structure and ground state.", "Without spin–orbit coupling, a narrow gap in r²SCAN of a compound of Sb, Te, Hg or Tl can be too wide as well as too narrow."]}, "run_times": {"this_property": ["Our DFT code, r²SCAN DFPT permittivity and Born charges with their ground state (12 atoms, 120 k-points, further k-points of its own for the field's response): 25 s on 16 vCPUs (AMD EPYC).", "Our DFT code, RPA@r²SCAN dielectric matrix at one q-point with its ground state (12 atoms, 4 k-points, 823 empty bands, 150 eV screening cutoff): 23 s on 16 vCPUs (AMD EPYC).", "Our DFT code, DD-RSH-CAM single point, 2 runs (12 atoms, 80 k-points): 2.1 to 2.7 min each on 16 vCPUs (AMD EPYC).", "Our DFT code, DD-RSH-CAM's screened stand-in single point with band energies (12 atoms, 80 k-points, bands at 4 k-points): 2.8 min on 16 vCPUs (AMD EPYC).", "Our DFT code, r²SCAN single point (12 atoms, 48 k-points): 9 s on 4 vCPUs (AMD EPYC).", "Our DFT code, HSE06 single point with band energies (12 atoms, 80 k-points, bands at 4 k-points): 2.6 min on 16 vCPUs (AMD EPYC).", "Our DFT code, HSE06 single point (12 atoms, 80 k-points): 82 s on 16 vCPUs (AMD EPYC).", "Our DFT code, r²SCAN single point with band energies (12 atoms, 96 k-points, bands at 4 k-points): 12 s on 4 vCPUs (AMD EPYC).", "Our DFT code, r²SCAN DFPT Γ-point phonons, permittivity and Born charges with their ground state (12 atoms, 120 k-points, further k-points of its own for the field's response): 58 s on 16 vCPUs (AMD EPYC).", "pydefect, finite-size charge corrections, 12 runs: 2 to 4 s each on 4 vCPUs (AMD EPYC), summing to 37 s.", "Its runs, timed or not, include those on the perfect crystal, and the semilocal search for the defect's structures."]}}